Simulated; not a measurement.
{"formula": "Ba4FeRuO8", "space_group": "Cmmm", "property": "magnetic ordering temperature, exchange couplings and magnons", "method": {"name": "r²SCAN+U (U = 2.5 eV on Fe) fit to collinear orders' energies, with a classical Monte Carlo", "program": "The DFT code and UppASD 6.0.2", "known_error": "On oxides and fluorides with a U it was mostly too low, and came within a quarter of the measured ordering temperature for 7 of 9 in our first test but only 1 of 11 in a second, where it gave 0.1 to 2 times the measured one, and it was far too high for a ferromagnetic iodide."}, "notes": ["These values belong to the calculated collinear order, which may well not be the real one, and another order would have others.", "The couplings are from the energies of collinear orders, with the relaxed crystal held. 19 runs were made, in cells of up to 28 atoms. The k-meshes have 24 to 48 points. The order's distortion, which is averaged out of the structure, is left out of these runs too. It lowers the calculated order, so the model can understate that order's stability and its ordering temperature.", "The model leaves out anisotropy, which can hold a collinear order against a small gain.", "The Curie–Weiss temperature is much rougher than an ordering temperature, and can have the wrong sign where couplings compete.", "A coupling's neighbours are the number of such pairs that an atom of its first site has, on average.", "With a U the couplings and magnons may still be too strong. Classical spins order too low, which can hide that in the temperature.", "The remaining notes are on the crystal's structure and ground state.", "r²SCAN+U can choose the wrong magnetic order, or give one to a crystal that really has none."], "caution": "Some of these results are doubtful; see the notes after them.", "values": {"neel_temperature_K": null, "mean_field_temperature_K": null, "curie_weiss_temperature_K": -70, "model_keeps_the_order": false, "magnon_bandwidth_meV": null, "mean_spins_with_what_they_induce_μB": {"Fe": 5.0, "Ru": 3.0}, "chief_couplings": [{"pair": "Fe–Ru", "distance_Å": 4.04, "neighbours": 4, "spins": "half opposed", "J_meV": 4.1}, {"pair": "Fe–Ru", "distance_Å": 7.21, "neighbours": 4, "spins": "half opposed", "J_meV": -0.35}, {"pair": "Fe–Fe", "distance_Å": 5.72, "neighbours": 4, "spins": "half opposed", "J_meV": -0.8}, {"pair": "Fe–Fe", "distance_Å": 8.09, "neighbours": 4, "spins": "opposed", "J_meV": -8.2}, {"pair": "Ru–Ru", "distance_Å": 5.72, "neighbours": 4, "spins": "half opposed", "J_meV": -4.3}, {"pair": "Ru–Ru", "distance_Å": 8.09, "neighbours": 4, "spins": "opposed", "J_meV": -0.48}]}, "structure": {"cell": {"a": 5.717, "b": 13.232, "c": 5.722}, "sites": [["Ba", "4i", 0, 0.3552, 0], ["Ba", "4j", 0, 0.1434, 0.5], ["Fe", "2a", 0, 0, 0], ["Ru", "2c", 0.5, 0, 0.5], ["O", "4i", 0, 0.1508, 0], ["O", "4j", 0, 0.3494, 0.5], ["O", "8o", 0.2566, 0, 0.258]], "relaxed_in": "r²SCAN+U (U = 2.5 eV on Fe)", "starting_structure": "a guess, made by putting other elements into another crystal's structure, and relaxing or resizing it with learned potentials"}, "ground_state": {"method": "r²SCAN+U", "program": "dft", "energy_above_hull_meV_per_atom": 0, "magnetic_order": "antiferromagnetic"}, "notes_on_the_results": {"notes": ["They are fitted to E = −Σ J e·e over pairs of unit vectors, so a positive J favours parallel spins. There are 10 couplings, out to 8.1 Å, which take in those of longer bonds. Of the couplings, 2 are too small to tell from none, and taken as none. The fit misses the energies by 0.36 meV per spin, where those energies span 32 meV per spin. So large a misfit could hide weak couplings that matter, so the results are rough.", "All of one atom's couplings add up to: Fe +33.0, Ru +2.76 meV. In such a sum each counts as positive where it favours this order. In the model, parallel spins lie 15 meV per spin above this order, with the structure held.", "Cooled in UppASD, the model ends in a spiral or canted state, 3.1 meV per spin below this order. That gain is 25.9% of the cooled state's energy. In that state the Fe–Ru pairs at 4.04 Å that are opposed in this order have a mean cosine of 0.00, and the Fe–Ru pairs at 4.04 Å that are parallel in this order have a mean cosine of 0.00.", "In a classical Monte Carlo (UppASD) the cooled state orders at 60 K, against 128 K in mean field. Since that state isn't the collinear order that was calculated, neither of its temperatures is given as a value. In one direction its order has next to no stiffness, since its layers or chains are hardly coupled or since couplings cancel, and a lone layer or chain of such spins never quite orders. So the Monte Carlo's figure is only an estimate: the temperature at which the order spreads across the finite sample that was simulated, or across one of its layers. Whether and where the real crystal orders would depend on its anisotropy and on quantum fluctuations, which are left out.", "With the same couplings, quantum spins that all had one S would have mean-field and Curie–Weiss temperatures (S + 1)/S times as large as these classical ones. But the model's moments differ in size, and if the real spins do too, no such factor holds.", "The remaining notes are on the crystal's structure and ground state.", "In its magnetic order, a distortion shifts atoms by up to 0.03 Å, which is averaged out in the structure that is given.", "The crystal has moments on Ru, which has no U, and in our tests on such compounds the gap in r²SCAN+U was typically a third of HSE06's.", "The ground state leaves out spin–orbit coupling, which is strong on Ru, and can change or remove the moments, and with them the order and any gap."]}, "run_times": {"this_property": ["r²SCAN+U single point, 8 runs (28 atoms, 24 k-points, spin-polarised): 10 to 17 s each on 16 vCPUs (AMD EPYC), summing to 1.8 min.", "r²SCAN+U single point, 11 runs (spin-polarised): from 16 s (14 atoms, 48 k-points) to 53 s (28 atoms, 24 k-points) on 4 vCPUs (AMD EPYC), summing to 5.9 min.", "UppASD, classical Heisenberg Monte Carlo temperature scan with the model's ground state (4 spins and 32 couplings per cell, supercells of some thousands of spins): 28 s on 16 vCPUs (Intel Xeon).", "Together these used 61 vCPU-minutes."]}}